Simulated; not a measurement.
{"formula": "Ba2Ag2HfSe5", "space_group": "C2/m", "property": "lattice thermal conductivity", "of": {"temperature_K": 300}, "method": {"name": "the phonons' Boltzmann equation with three-phonon, four-phonon and isotope scattering, and wave-like tunnelling between branches, on forces from r²SCAN+rVV10", "program": "The DFT code, phono3py 4.13 and FourPhonon 1.3, with our own scripts for the force constants", "known_error": "In our tests near 300 K, some in PBEsol, crystals that were too anharmonic for this method or had imaginary modes came out at 0.3 to 4 times the measured value."}, "notes": ["The crystal is taken as perfectly ordered, and any mixing of its elements on one kind of site, as in a solid solution, would usually lower the conductivity, and greatly if their masses differ widely.", "An element's sites are numbered in the order in which the structure lists them.", "Wavevectors q are in the reciprocal axes of the conventional cell.", "The values leave out spin–orbit coupling.", "The remaining notes are on the crystal's structure and ground state.", "r²SCAN+rVV10 puts Cu's and Ag's filled d levels too high, so such a compound's gap is typically 0.6 to 1.1 eV too narrow, and can close."], "caution": "Some of these results are doubtful; see the notes after them.", "structure": {"cell": {"a": 13.475, "b": 4.13, "c": 10.857, "beta": 119.36}, "sites": [["Ag", "4i", 0.3406, 0, 0.5734], ["Ba", "4i", 0.1528, 0, 0.7421], ["Hf", "2a", 0, 0, 0], ["Se", "2d", 0, 0.5, 0.5], ["Se", "4i", 0.1587, 0, 0.272], ["Se", "4i", 0.3917, 0, 0.0482]], "relaxed_in": "r²SCAN+rVV10", "starting_structure": "a calculated one, made by putting other elements into a structure from the Materials Project or the Crystallography Open Database and relaxing it with the learned potential PET-OMat"}, "values": {"conductivity_W_per_m_K": null}, "ground_state": {"method": "r²SCAN+rVV10", "program": "dft", "energy_above_hull_meV_per_atom": 30, "magnetic_order": "none"}, "notes_on_the_results": {"notes": ["The conductivity isn't settled, since at 300 K the calculated widths of its phonons are on average 9.3% of their frequencies, and we trust this perturbation theory only up to 8%. The fitted force constants give no imaginary phonon.", "The solution itself came to 0.59 W/(m K), as a mean over directions. That and the figures below may be far off, and count as no values. In our tests, crystals that were too anharmonic mostly came out at 0.4 to 0.9 times their measured conductivities, but CuI at 4 times. The force constants were fitted to the forces in 142 randomly displaced supercells, with Born charges found by perturbation theory with r²SCAN.", "By direction, the solution came to 0.51 W/(m K) along a, 0.69 along b and 0.55 along c, and its principal values are 0.50, 0.59 and 0.69. The lowest lies 14° from a.", "The heat capacity is 1.53 MJ/(m³ K). In displacements as large as classical thermal motion's, the cubic forces are 21% of the harmonic ones. The strongest bonds set that figure, which says little of a loosely held atom. Over all the modes, most of which carry little heat, the phonons' widths are on average 9.3% of their frequencies. Four-phonon collisions make 26% of the scattering of those that carry the heat.", "Half of the heat is carried by phonons below 43 cm⁻¹, and nine tenths below 118, in a spectrum that reaches 214. Half is carried by free paths of over 2.5 nm, in modes that hold 2.3% of the heat capacity. Half is carried by phonons that are faster than 1.5 km/s, and half by those that live longer than 1.9 ps. These medians follow whichever modes still carry the heat, so more scattering can raise them.", "By frequency, in steps of 20 cm⁻¹ from zero, the shares of the heat are 29, 17, 15, 11, 12, 7, 4 and 2%, with 4% above 160. By branch, counted from the lowest at each wavevector, the first 6 carry 20, 18, 7, 7, 3 and 3%, and the other 24 together 42%.", "These are the 8 modes with the largest shares of the heat on this mesh of 1,050 wavevectors, each with its number of equivalent wavevectors, its frequency, speed and lifetime, and their joint share: branch 1 at q = (0, 0, 1/7), ×2, 10 cm⁻¹, 2.3 km/s, 66 ps, 4.5%; branch 2 at q = (1/5, 0, 0), ×2, 11 cm⁻¹, 1.9 km/s, 52 ps, 2.8%; branch 1 at q = (1/5, 0, −1/7), ×2, 7 cm⁻¹, 1.6 km/s, 64 ps, 2.4%; branch 3 at q = (1/5, 0, 0), ×2, 20 cm⁻¹, 3.6 km/s, 8.6 ps, 1.6%; branch 1 at q = (1/5, 0, 0), ×2, 10 cm⁻¹, 2.3 km/s, 20 ps, 1.5%; branch 2 at q = (1/5, 1/15, −1/7), ×4, 15 cm⁻¹, 1.8 km/s, 18 ps, 1.5%; branch 1 at q = (0, 1/15, 1/7), ×4, 13 cm⁻¹, 1.8 km/s, 17 ps, 1.3%; branch 2 at q = (1/5, 1/15, −2/7), ×4, 20 cm⁻¹, 1.9 km/s, 18 ps, 1.3%. The modes nearest Γ also stand for the longer waves that the mesh misses, so their shares, and those of the lowest frequencies, depend on the mesh. The four-phonon rates are sampled at random, so the lifetime and share of a mode that is scattered mostly that way can be far off.", "It would be 36% higher without four-phonon scattering, the same with one isotope of each element, and the same by relaxation times, which treat every collision as resisting the flow. Tunnelling between modes gives 36% of it, or 0.21 W/(m K), which is left out of the shares of the heat above. Our own correction for the longest sound waves, which phono3py's mesh samples poorly, gives 7% of the conductivity. In grains of 100 nm, whose walls scatter every phonon, it is 0.55 W/(m K), or 93% as much. That includes 0.21 W/(m K) of tunnelling, which was calculated again with the walls' scattering added to the modes' widths. Of the heat in those grains, tunnelling aside, half is carried below 51 cm⁻¹ and nine tenths below 125, and the lowest three branches carry 38%. With tunnelling, the conductivity within such a grain is 0.44 W/(m K) along a, 0.67 along b and 0.48 along c. Tunnelling isn't calculated again for the mean values without four-phonon scattering and with one isotope of each element, but is held at 0.21 W/(m K).", "By the fitted force constants, the lowest optical mode at Γ is 22 cm⁻¹, with 69% of its kinetic energy on Ag, 17% on Se and 12% on Ba; and the lowest mode of the waves that double the cell, at the zone-boundary point q = (1, 0, 0), is 23 cm⁻¹, with 42% of its kinetic energy on Ba, 41% on Se (23% on Se2) and 14% on Hf. Under 40 cm⁻¹ the fit can be off by tens of cm⁻¹, and can hide a weak instability. A mode can be low because its atoms are heavy, so these shares needn't show which atom is held most loosely.", "At 300 K its phonons are strongly damped. Heat then also shifts their frequencies, which is left out, and can change the value by a third or more.", "A separate calculation of its harmonic spectrum, by frozen waves, found no imaginary mode at its own wavevectors."]}, "run_times": {"this_property": ["Drawing of randomly displaced supercells: 1 s on 4 vCPUs (AMD EPYC).", "r²SCAN+rVV10 single point, 146 runs: from 11 s (30 atoms, 24 k-points) to 78 s (50 atoms, 40 k-points) on 16 vCPUs (AMD EPYC), summing to 80 min.", "r²SCAN DFPT permittivity and Born charges with their ground state (10 atoms, 108 k-points, 450-point k-mesh for the density and further k-points of its own for the field's response): 4.1 min on 16 vCPUs (AMD EPYC).", "phono3py and FourPhonon, phonon Boltzmann transport with three-phonon scattering and randomly sampled four-phonon processes, after a fit of force constants to given forces (10 atoms, 1,050 three-phonon q-points): 6.8 min on 16 vCPUs (AMD EPYC).", "Together these used 24 vCPU-hours."]}}